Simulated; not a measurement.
{"formula": "Zr12InSn3", "space_group": "P4/mmm", "property": "optical response and colour of a metal", "method": {"name": "r²SCAN", "program": "dft", "known_error": "In our tests on 21 metals, its reflectance near 633 nm missed the measured one by 4 percentage points in the median, but by 19 to 28 in copper, TiN and AuAl₂, and in an earlier test by 38 in VN."}, "notes": ["The spectrum is that of independent particles, without local fields or spin–orbit coupling. The free electrons' damping isn't calculated, but taken as 0.1 eV. The transitions between bands are smeared by 0.1 eV, and their lifetimes, which would smooth peaks and dips, are left out.", "A reflectance is a flat surface's at normal incidence, and the colour is that of its mirror reflection in daylight. They and ε are means over polarisations. The film is free-standing and has that mean ε, and the sunlight is AM1.5G. The sphere is far smaller than the wavelength, and a value for a range is a mean over photon energy. The dip is the lowest clear local minimum from 390 to 750 nm, and its place is only rough.", "The lowest plasmon is taken as the first energy at which ε₁ rises through zero with an ε₂ under 2, or under 5 if that zero is sharp. The strongest peak of energy loss can lie far higher. Over 8 eV ε₁ often grazes zero, so the plasmon can be many eV wide, and another zero could have counted. Its energy hasn't been tested against measurement."], "values": {"unscreened_plasma_energy_of_free_electrons_eV": 3.39, "least_unscreened_plasma_energy_over_polarisations_eV": 3.16, "polarisation_of_plasmon_and_onset": "none, as they are those of the mean ε", "lowest_plasmon_eV": 15.98, "interband_onset_eV": null, "reflectance_percent": {"450 nm": 54, "550 nm": 50, "633 nm": 53, "650 nm": 55}, "permittivity_at_633_nm": {"ε1": -2.3, "ε2": 16}, "dip_in_reflectance": {"wavelength_nm": 560, "reflectance_percent": 50}, "interband_ε2": {"0.5 eV": 83, "0.75 eV": 60, "1 eV": 43, "1.25 eV": 37, "1.5 eV": 30, "2 eV": 16, "3 eV": 14, "5 eV": 8.6}, "plasmonic_quality_−ε1/ε2_at_633_nm": 0.15, "colour_CIELAB": {"L*": 77, "a*": 1, "b*": -3, "C*": 3}, "sunlight_absorbed_by_an_opaque_piece_percent": 39, "daylight_through_a_10_nm_film_percent": 25, "width_of_hyperbolic_range_eV": 0.0, "absorption_of_a_small_sphere_in_water_um2_per_um3": {"400 to 700 nm": 16, "700 to 1350 nm": 4.6}, "mean_interband_ε2_from_800_to_2500_nm": 47}, "structure": {"cell": {"a": 4.468, "c": 17.853}, "sites": [["Zr", "1a", 0, 0, 0], ["Zr", "1b", 0, 0, 0.5], ["Zr", "2g", 0, 0, 0.2489], ["Zr", "4i", 0, 0.5, 0.1251], ["Zr", "4i", 0, 0.5, 0.3743], ["In", "1c", 0.5, 0.5, 0], ["Sn", "1d", 0.5, 0.5, 0.5], ["Sn", "2h", 0.5, 0.5, 0.2505]], "relaxed_in": "r²SCAN", "starting_structure": "a guess, made by putting other elements into another crystal's structure, and relaxing or resizing it with learned potentials"}, "ground_state": {"method": "r²SCAN", "program": "dft", "energy_above_hull_meV_per_atom": 22, "magnetic_order": "none"}, "notes_on_the_results": {"notes": ["The free electrons' plasma energy is 3.39 eV (3.5 across c and 3.2 along c). The mean ε₁ first rises through zero at 2.11 eV, but with an ε₂ of 16 that is too damped to count as a plasmon. The lowest zero that is sharp, or has little loss, is the plasmon at 15.98 eV.", "Up to 8 eV, the mean ε₂ of the transitions between bands has a local peak of 11 at 6.2 eV. It is already over 1 at 0.3 eV, the lowest energy that is looked at, so no onset is given. A clear window, in which it stays under 1 just above the plasmon, is looked for only where the plasmon lies under 5 eV.", "The absorption of a small sphere of it in water has no strong, clear peak between 0.5 and 5 eV, but rises to 56 μm² per μm³ by 5 eV. The sphere's plasmon needs ε₁ near −3.5 and a small ε₂.", "From 5.68 eV to 5.75 eV, ε₁ is negative for one polarisation and positive for another. But to count as hyperbolic it has to be larger in size than ε₂ in both, and no such range is 0.05 eV wide. Within that stretch it comes nearest at 5.72 eV, where ε is 0.17 + 10i across c and −0.20 + 9.5i along c."]}, "run_times": {"this_property": ["r²SCAN single point with independent-particle optics (16 atoms, 196 k-points, 98-point k-mesh for the optics, 263 bands, k·p interpolation between the k-points): 3.5 min on 4 vCPUs (AMD EPYC)."]}}